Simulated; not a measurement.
{"formula": "Sc5Sb4S", "space_group": "I4/mmm", "property": "Bader charges", "method": {"name": "r²SCAN, with Bader's analysis of the density", "program": "our DFT code", "known_error": "In our tests on over 100 crystals, our DFT code's and VASP's mean charges of an element differed by 0.01 e in the median, and by about 0.3 e at most, in perchlorates, where our DFT code's match a calculation with all the electrons."}, "notes": ["Sites are numbered by element in the order of the structure's list, and are given only where an element's atoms differ by 0.05 e or more.", "A Bader charge is not an oxidation state: in a salt it's usually smaller, and in an alloy it also counts how the atoms share the space.", "Our own script averages the atoms' charges, and gives any maximum of the density on a bond between two like atoms of a non-metal or metalloid to those atoms.", "Electrons between the atoms, as in an electride, count as an atom's unless the density has a maximum there.", "The values leave out spin–orbit coupling."], "structure": {"cell": {"a": 4.088, "c": 28.708}, "sites": [["Sc", "2a", 0, 0, 0], ["Sc", "4e", 0, 0, 0.2011], ["Sc", "4e", 0, 0, 0.4087], ["Sb", "4e", 0, 0, 0.0985], ["Sb", "4e", 0, 0, 0.3035], ["S", "2b", 0, 0, 0.5]], "relaxed_in": "r²SCAN", "starting_structure": "a calculated one from the Alexandria database"}, "values": {"mean_charges_e": {"Sc": 1.59, "Sb": -1.6, "S": -1.55}, "charges_of_unlike_sites_e": {"Sc1": 1.64, "Sc2": 1.57, "Sc3": 1.59}, "mean_basin_volumes_Å3": {"Sc": 12.1, "Sb": 37.5, "S": 29.6}}, "ground_state": {"method": "r²SCAN", "program": "our DFT code", "energy_above_hull_meV_per_atom": 52, "magnetic_order": "none"}, "run_times": {"this_property": ["Our DFT code, r²SCAN single point with Bader charges (10 atoms, 400 k-points): 23 s on 4 vCPUs (AMD EPYC)."]}}